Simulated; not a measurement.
{"formula": "CaLaSn", "space_group": "I4/mmm", "property": "surface energy and work function", "of": {"face": "(0 0 1)", "termination": "La, with Sn at 0.67 Å beneath it as cut"}, "method": {"name": "r²SCAN on a slab", "program": "dft", "known_error": "In our r²SCAN tests, work functions were 0.2 eV too low on average and up to 0.7 (37 faces of 16 crystals), and five elements' mean surface energies within 21% of measurement; compounds' are untested."}, "notes": ["The surface stress is rough: in our test on one face of a metal, it went from 0.8 to 1.9 N/m with the mesh and the thickness.", "The cut breaks 8.7 La–Sn (3.31 Å) bonds per nm², for the two new faces together.", "The slab is bare and stoichiometric. A learned potential (PET-OMat) chose its cut and starting positions, from which r²SCAN relaxed it. A reconstruction may have been missed, and no other thickness was tried.", "The values leave out spin–orbit coupling."], "structure": {"cell": {"a": 4.79, "c": 17.477}, "sites": [["Ca", "4c", 0, 0.5, 0], ["La", "4e", 0, 0, 0.1743], ["Sn", "4e", 0, 0, 0.3637]], "relaxed_in": "r²SCAN", "starting_structure": "a guess, made by putting other elements into another crystal's structure, and relaxing or resizing it with learned potentials", "slab": {"atoms": 12, "thickness_A": 17.5, "surface_cell": {"a": 4.79, "b": 4.79, "gamma": 90.0}}}, "values": {"surface_energy_J_per_m2": 0.64, "work_function_eV": 2.83, "tensile_surface_stress_averaged_over_directions_N_per_m": 1.0, "outer_atoms_move_out_from_slab_middle_A": {"La": -0.1}}, "ground_state": {"method": "r²SCAN", "program": "dft", "energy_above_hull_meV_per_atom": 0, "magnetic_order": "none"}, "run_times": {"this_property": ["The learned potential PET-OMat, first guess at the structure, which DFT may not use (6 atoms): 9 s on 4 vCPUs (AMD EPYC).", "The learned potential PET-OMat, screening and relaxations of candidate slabs, 3 runs (at most 112 atoms): from 26 s (1 face) to 4.0 min (12 faces) on 16 vCPUs, summing to 5.1 min.", "r²SCAN relaxation in a fixed cell, 5 runs (cell with vacuum): from 12 s (12 atoms, 64 k-points, 4 steps) to 2.0 min (48 atoms, 16 k-points, 6 steps) on 16 vCPUs (AMD EPYC), summing to 6.3 min.", "r²SCAN single point, 4 runs: from 44 s (12 atoms, 144 k-points, cell with vacuum) to 2.5 min (6 atoms, 1,080 k-points) on 4 vCPUs (Intel Xeon), summing to 7.1 min.", "r²SCAN single point, 6 runs: from 27 s (12 atoms, 540 k-points) to 1.7 min (48 atoms, 36 k-points, cell with vacuum) on 16 vCPUs, summing to 7.1 min.", "Together these used 5.4 vCPU-hours.", "These runs were for 5 cuts of its faces together."]}}